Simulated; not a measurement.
{"formula": "PdSe2", "space_group": "C2/c", "property": "Seebeck coefficient against doping and temperature", "of": {"carriers": "electrons"}, "method": {"name": "Boltzmann equation at a constant relaxation time, on r²SCAN's bands with spin–orbit coupling", "program": "The DFT code and BoltzTraP2 26.3.1", "known_error": "In our tests on six undoped semimetals at 300 K, it had the wrong sign in four, and missed the measured coefficients by 9 to 177 μV/K. In our tests on 18 doped crystals with gaps under 1 eV in r²SCAN, it missed 76 measured coefficients by 24 μV/K in the median, and nine in ten by under 100."}, "notes": ["BoltzTraP2 interpolated the bands from 616 k-points that symmetry leaves distinct, and misses further points near the edges by about 2 meV.", "The undoped values hang on the gap, and the coefficient above all on the assumption that electrons and holes have the same relaxation time.", "Each mass is that of one parabolic band with as many electrons and the same conductivity or Seebeck coefficient. Those are of the electrons alone, and count the undoped crystal's own among them.", "The values without an axis are for grains of all orientations side by side. In so low a symmetry the axes are the conductivity's principal ones, which are found anew at each doping and temperature.", "While one sign of carrier conducts, the coefficient depends on how the relaxation time changes with energy, and not on its length. The second set of values has scattering in proportion to the density of states, which in doped crystals missed measurements by more, nearly always falling short, and sometimes had the wrong sign.", "The highest power factor is sought among the dopings of 10¹⁷ to 10²¹ per cm³ that give the coefficient the carriers' own sign, and leave the Fermi level within 0.5 eV of the gap.", "Doping only moves the Fermi level in the static crystal's bands, which is crude at 10²¹ per cm³. Phonon drag and polarons are left out, and whether the crystal can be so doped or so heated isn't calculated."], "caution": "Some of these results are doubtful; see the notes after them.", "structure": {"cell": {"a": 10.95, "b": 4.184, "c": 6.712, "beta": 124.91}, "sites": [["Pd", "4c", 0.25, 0.25, 0], ["Se", "8f", 0.109, 0.1623, 0.556]], "relaxed_in": "r²SCAN", "starting_structure": "a calculated one from the Open Quantum Materials Database"}, "values": {"net_doping_per_cm3": [1e+18, 1e+19, 1e+20, 1e+21], "seebeck_coefficient_microvolt_per_K": {"300 K": [-224, -284, -128, -35], "600 K": [-95, -119, -176, -68], "900 K": [-70, -77, -124, -96]}, "seebeck_coefficient_with_scattering_by_density_of_states_microvolt_per_K": {"300 K": [-264, -250, -88, -8], "600 K": [-175, -177, -140, -22], "900 K": [-137, -137, -131, -41]}, "seebeck_coefficient_by_axis_microvolt_per_K": {"best conducting": {"300 K": [-291, -289, -124, -30], "600 K": [-155, -170, -180, -60], "900 K": [-118, -123, -149, -85]}, "second": {"300 K": [-94, -266, -130, -36], "600 K": [11, -22, -156, -73], "900 K": [19, 11, -64, -103]}, "third": {"300 K": [-164, -293, -156, -49], "600 K": [-73, -101, -204, -93], "900 K": [-75, -82, -138, -125]}}, "conductivity_over_relaxation_time_1e18_per_ohm_m_s": {"300 K": [0.51, 1.4, 12, 82], "600 K": [5.4, 5.7, 12, 78], "900 K": [15, 15, 18, 73]}, "conductivity_over_relaxation_time_by_axis_1e18_per_ohm_m_s": {"best conducting": {"300 K": [0.96, 2.9, 24, 150], "600 K": [9.5, 10, 23, 140], "900 K": [25, 26, 33, 130]}, "second": {"300 K": [0.44, 1.0, 8.7, 59], "600 K": [4.9, 5.0, 9.0, 58], "900 K": [14, 14, 15, 55]}, "third": {"300 K": [0.13, 0.32, 3.1, 38], "600 K": [1.8, 1.9, 3.8, 38], "900 K": [6.0, 6.1, 7.3, 37]}}, "undoped_seebeck_coefficient_microvolt_per_K": {"300 K": -174, "600 K": -93, "900 K": -69}, "undoped_seebeck_coefficient_with_scattering_by_density_of_states_microvolt_per_K": {"300 K": -240, "600 K": -175, "900 K": -137}, "undoped_seebeck_coefficient_by_axis_microvolt_per_K": {"best conducting": {"300 K": -259, "600 K": -153, "900 K": -118}, "second": {"300 K": -23, "600 K": 15, "900 K": 20}, "third": {"300 K": -110, "600 K": -70, "900 K": -74}}, "undoped_conductivity_over_relaxation_time_1e18_per_ohm_m_s": {"300 K": 0.46, "600 K": 5.4, "900 K": 15}, "undoped_conductivity_over_relaxation_time_by_axis_1e18_per_ohm_m_s": {"best conducting": {"300 K": 0.85, "600 K": 9.4, "900 K": 25}, "second": {"300 K": 0.42, "600 K": 4.9, "900 K": 14}, "third": {"300 K": 0.12, "600 K": 1.8, "900 K": 6.0}}, "undoped_carriers_of_each_sign_per_cm3": {"300 K": 2.6e+18, "600 K": 3.5e+19, "900 K": 1.1e+20}, "fermi_level_above_the_conduction_band_bottom_eV": {"300 K": [-0.06, -0.03, 0.06, 0.27], "600 K": [-0.04, -0.04, 0.03, 0.26], "900 K": [-0.02, -0.02, 0.01, 0.24]}, "conductivity_mass_in_electron_masses": {"300 K": [0.22, 0.22, 0.23, 0.34], "600 K": [0.25, 0.25, 0.26, 0.36], "900 K": [0.3, 0.3, 0.3, 0.39]}, "seebeck_mass_in_electron_masses": {"300 K": [1.1, 1.1, 1.1, 1.2], "600 K": [1.1, 1.1, 1.1, 1.2], "900 K": [1.1, 1.1, 1.1, 1.2]}, "highest_power_factor_over_relaxation_time_1e10_W_per_m_K2_s": {"300 K": 20, "600 K": 48, "900 K": 72}, "doping_at_that_power_factor_per_cm3": {"300 K": 8e+19, "600 K": 3e+20, "900 K": 6e+20}, "seebeck_coefficient_at_that_power_factor_microvolt_per_K": {"300 K": -146, "600 K": -130, "900 K": -118}, "gap_of_these_bands_eV": 0.14}, "ground_state": {"method": "r²SCAN", "program": "dft", "energy_above_hull_meV_per_atom": 0, "magnetic_order": "none"}, "notes_on_the_results": {"notes": ["The undoped crystal's own electrons and holes change the coefficient by 10 μV/K or more up to 10¹⁹ per cm³ at 300 K, up to 10²⁰ at 600 K and up to 10²⁰ at 900 K, and the second set's often at heavier doping and lower temperature too. Those values hang on the gap, and on giving electrons and holes the same relaxation time. r²SCAN usually makes a gap too narrow. HSE06 gives these bands a gap of 0.71 eV.", "The bands have a gap of 0.14 eV, against a gap of 0.14 eV without spin–orbit coupling. A narrow gap or an overlap can change much with the method, and these results with it.", "Within 0.3 eV of their bottom, the conduction bands have minima at a point near k = (0.46, 0.46, −0.11) (4 valleys), at a point near k = (1, 0.31, 0) (2 valleys, 0.07 eV higher) and at a point near k = (0.3, 0, −0.52) (2 valleys, 0.18 eV higher). Here k is in the reciprocal axes of the conventional cell. Valleys with a barrier of under 15 meV between them count as one.", "The remaining notes are on the crystal's structure and ground state.", "In r²SCAN, a gap as narrow as this crystal's is often half the real one, or less."]}, "run_times": {"this_property": ["r²SCAN+SOC single point with band energies, 3 runs (6 atoms, 180 k-points): from 21 s (bands at 82 k-points) to 53 s (bands at 306 k-points) on 16 vCPUs (AMD EPYC), summing to 2.0 min.", "BoltzTraP2, band interpolation and Boltzmann transport (6 atoms, 5 bands, 616 irreducible k-points): 7 s on 4 vCPUs (Intel Xeon).", "BoltzTraP2, band interpolation and search for valleys (6 atoms, 5 bands, 616 irreducible k-points): 5 s on 4 vCPUs (Intel Xeon).", "Together these used 33 vCPU-minutes."]}}